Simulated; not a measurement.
{"formula": "Ni2P", "space_group": "P-62m", "property": "surface energy and work function", "of": {"face": "(1 1 -2 1)", "terminations": ["2 P, with 2 Ni at 0.22 Å beneath it as cut", "NiP, with Ni at 0.42 Å beneath it as cut"]}, "method": {"name": "r²SCAN on a slab", "program": "dft", "known_error": "In our r²SCAN tests, work functions were 0.2 eV too low on average and up to 0.7 (37 faces of 16 crystals), and five elements' mean surface energies within 21% of measurement; compounds' are untested."}, "notes": ["The slab has no spin, so any moment that Ni would take up at the face is left out.", "The surface stress is rough: in our test on one face of a metal, it went from 0.8 to 1.9 N/m with the mesh and the thickness.", "The cut breaks 26.9 Ni–P (2.19 to 2.44 Å) and 24.6 Ni–Ni (2.59 to 2.64 Å) bonds per nm², for the two new faces together.", "The slab's two sides differ, so its energy and stress are their means, and any pair of numbers is in the order of the terminations.", "The slab is bare and stoichiometric. A learned potential (PET-OMat) chose its cut and starting positions, from which r²SCAN relaxed it, with its middle held. A reconstruction may have been missed, and no other thickness was tried.", "The remaining notes are on the crystal's structure and ground state.", "A real form can lie above another if it is made at high pressure or temperature. DFT can also misrank two forms, as r²SCAN puts rutile above anatase, and hcp Co above bcc."], "structure": {"cell": {"a": 5.809, "c": 3.353}, "sites": [["Ni", "3f", 0.4009, 0, 0], ["Ni", "3g", 0.7412, 0, 0.5], ["P", "1a", 0, 0, 0], ["P", "2d", "1/3", "2/3", 0.5]], "relaxed_in": "r²SCAN", "starting_structure": "a measured one from the Crystallography Open Database", "slab": {"atoms": 45, "thickness_A": 11.0, "surface_cell": {"a": 6.71, "b": 6.71, "gamma": 97.2}}}, "values": {"mean_surface_energy_J_per_m2": 1.06, "work_function_eV": [4.97, 4.99], "mean_tensile_surface_stress_averaged_over_directions_N_per_m": 3.3, "outer_atoms_move_out_from_slab_middle_A": [{"P": -0.06}, {"Ni": -0.14, "P": -0.03}]}, "ground_state": {"method": "r²SCAN", "program": "dft", "energy_above_hull_meV_per_atom": 33, "magnetic_order": "none"}, "notes_on_the_results": {"notes": ["The remaining notes are on the crystal's structure and ground state.", "The crystal lies 33 meV per atom above another structure of this formula, one from Alexandria in space group Fm-3m."]}, "run_times": {"this_property": ["The learned potential PET-OMat, first guess at the structure, which DFT may not use (9 atoms): 8 s on 4 vCPUs (AMD EPYC).", "The learned potential PET-OMat, screening and relaxations of candidate slabs, 3 runs (at most 112 atoms): from 33 s (1 face) to 6.5 min (12 faces) on 16 vCPUs (AMD EPYC), summing to 8.2 min.", "r²SCAN relaxation in a fixed cell, 3 runs (cell with vacuum): from 29 s (36 atoms, 49 k-points, 4 steps) to 67 s (45 atoms, 36 k-points, 5 steps) on 16 vCPUs (AMD EPYC), summing to 2.5 min.", "r²SCAN single point, 3 runs (cell with vacuum): from 30 s (36 atoms, 100 k-points) to 79 s (45 atoms, 81 k-points) on 16 vCPUs (AMD EPYC), summing to 2.6 min.", "r²SCAN single point, 3 runs (9 atoms): from 22 s (2,000 k-points) to 2.3 min (2,430 k-points) on 4 vCPUs (AMD EPYC), summing to 4.2 min.", "Together these used 3.8 vCPU-hours.", "These runs were for 3 cuts of its faces together."]}}